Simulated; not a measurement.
{"formula": "CaCrO(AsO4)", "space_group": "C2/c", "property": "relaxed structure and formation energy", "method": {"name": "r²SCAN+U (U = 1 eV on Cr)", "program": "dft", "known_error": "On oxides and halides with a U in our tests, it missed measured formation enthalpies by 0.03 eV per atom and volumes by 1% on average. Its competing phases and elements may have used any of our builds. Put on one zero, their energies agreed within 0.13 meV per atom in nine of ten, but about one magnetic run in fifty ended in another state."}, "notes": ["A learned potential took the relaxation's first steps, and DFT finished it. No distortion of lower symmetry was looked for, except any that an order of spins or orbitals brings, so the crystal may be unstable against one.", "The hull is built from a list of measured and predicted phases of these elements, in the same method. Most of those were relaxed by a learned potential and then loosely by DFT, which in a few left the potential's cell as it was.", "The energies of the metals with a U, and of O₂, F₂ and Cl₂, each have a shift that is fitted to measured formation enthalpies.", "A label such as O1 counts that element's sites, in the structure's order.", "The formation energy is relative to fcc Ca, Cr's fitted energy, black As (not its usual form) and O₂'s fitted energy.", "Its gap is called direct or indirect in the zone of the magnetic cell, which is twice as large as the crystal's primitive cell and folds its bands.", "In our tests on oxides, the gap in r²SCAN with a U missed measured ones by 0.5 eV on average, and was about as often too wide as too narrow.", "r²SCAN+U can choose the wrong magnetic order, or give one to a crystal that really has none."], "caution": "Some of these results are doubtful; see the notes after them.", "values": {"formation_energy_eV_per_atom": -2.328, "energy_above_hull_meV_per_atom": 45, "band_gap_eV": 2.05, "gap_is_direct": false, "least_direct_gap_eV": 2.2, "density_g_per_cm3": 4.31, "volume_Å3_per_atom": 11.91, "magnetic_order": "antiferromagnetic", "kind_of_order_is_decided_in_this_method": true, "net_moment_μB_per_formula_unit": 0.0, "dimensions_of_bonding": 3, "is_polar": false, "nearest_neighbours_Å": {"As–O": 1.69, "Cr–O": 1.89, "Ca–O": 2.18}, "neighbours": {"Ca": "9 O (7 at 2.18 to 2.58 and 2 at 3.15 Å) [2 more O at 3.66 Å]", "Cr": "6 O (2 at 1.89, 2 at 2.05 and 2 at 2.06 Å) [CrO₆ octahedron, angles 86 to 94°]", "As": "4 O (2 at 1.69 and 2 at 1.70 Å) [AsO₄ tetrahedron, angles 105 to 114°]", "O1": "2 Cr at 1.89 Å (139° apart) and 1 Ca at 2.18 Å", "O2": "1 As at 1.70 Å, 1 Cr at 2.05 Å (As–O–Cr 125°) and 2 Ca at 2.41 and 2.58 Å", "O3": "1 As at 1.69 Å, 1 Cr at 2.06 Å (As–O–Cr 136°) and 2 Ca at 2.52 and 3.15 Å"}, "shortest_distances_of_other_pairs_Å": {"Ca–As": 3.16, "Ca–Cr": 3.35, "Cr–Cr": 3.53, "Ca–Ca": 3.98}, "lowest_mixture_of_other_formulas": [{"formula": "Ca2As2O7", "space_group": "P-1", "share_of_atoms": 0.688, "formation_energy_eV_per_atom": -2.371, "structure_is_by_analogy": true}, {"formula": "Cr2O3", "space_group": "R-3c", "share_of_atoms": 0.312, "formation_energy_eV_per_atom": -2.375, "structure_is_from": "the Materials Project"}], "energy_above_that_mixture_meV_per_atom": 45}, "structure": {"cell": {"a": 6.677, "b": 8.818, "c": 7.062, "beta": 113.59}, "sites": [["Ca", "4e", 0, 0.3224, 0.25], ["Cr", "4a", 0, 0, 0], ["As", "4e", 0, 0.681, 0.25], ["O", "4e", 0, 0.075, 0.25], ["O", "8f", 0.1094, 0.2115, 0.6162], ["O", "8f", 0.181, 0.4362, 0.9255]], "relaxed_in": "r²SCAN+U (U = 1 eV on Cr)", "before_relaxation": {"source": "a calculated one from the Alexandria database", "space_group": "C2/c", "cell": {"a": 6.797, "b": 8.97, "c": 7.185, "beta": 113.74}, "sites": [["Ca", "4e", 0, 0.3216, 0.25], ["Cr", "4a", 0, 0, 0], ["As", "4e", 0, 0.6801, 0.25], ["O", "4e", 0, 0.0784, 0.25], ["O", "8f", 0.1091, 0.2119, 0.6156], ["O", "8f", 0.1808, 0.4385, 0.925]]}}, "notes_on_the_results": {"notes": ["In a separate calculation of its elastic constants at 0 K, a strain lowered the structure's energy, so it came out mechanically unstable. These values are for it undistorted.", "Through its 9 O, Ca shares edges with 4 Ca, 4 Cr and 3 As, and corners with 2 Cr and 2 As. Through its 6 O, Cr shares edges with 4 Ca, and corners with 2 Ca, 2 Cr (Cr–O–Cr 139°) and 4 As. Through its 4 O, As shares edges with 3 Ca, and corners with 2 Ca and 4 Cr.", "No other structure of this formula was found to lie lower.", "Occupations of the d shells' natural orbitals, out of 1 for each spin, with U = 1 eV on Cr: Cr, majority 0.98 × 2, 0.97, 0.32, 0.23 and minority 0.27, 0.18, 0.15, 0.11, 0.06."]}, "run_times": {"relaxation_and_ground_state": ["The learned potential PET-OMat, first guess at the structure, which DFT may not use (16 atoms): 7 s on 4 vCPUs (AMD EPYC).", "r²SCAN+U single point, 8 runs: from 8 s (16 atoms, 36 k-points, light settings) to 25 s (32 atoms, 18 k-points, spin-polarised, light settings) on 4 vCPUs (AMD EPYC), summing to 2.0 min.", "r²SCAN+U single point, 8 runs (spin-polarised): from 9 s (32 atoms, 24 k-points, light settings) to 44 s (32 atoms, 120 k-points) on 16 vCPUs (AMD EPYC), summing to 2.1 min.", "r²SCAN+U relaxation, 2 runs (spin-polarised): 11 s (16 atoms, 48 k-points, 6 steps) and 16 s (32 atoms, 24 k-points, 5 steps) on 16 vCPUs (AMD EPYC).", "r²SCAN+U single point with band energies, 3 runs (32 atoms, 120 k-points, spin-polarised): from 33 s (bands at 37 k-points) to 61 s (bands at 71 k-points) on 16 vCPUs (AMD EPYC), summing to 2.2 min.", "Together these used 84 vCPU-minutes."]}}